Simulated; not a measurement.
{"formula": "CaBr2", "space_group": "Pnnm", "property": "relaxed structure and ground state", "method": {"name": "optB86b-vdW", "program": "VASP 6.6.1", "in_general": "The crystal is relaxed with density functional theory in VASP, a plane-wave PAW code, using optB86b-vdW, a nonlocal van der Waals functional, with spin. DFT starts from a learned potential's guess (PET-MAD or PET-OMat) where that lies near the starting structure, and from the starting structure too where the guess goes far. A few collinear magnetic orders are tried wherever a moment survives, and the relaxation keeps the starting symmetry unless such an order lowers it. All this is at 0 K, for perfectly ordered crystals, without zero-point energy, spin–orbit coupling or a Hubbard U. VASP gives the energies, forces and stresses, and our own optimiser moves the atoms and the cell, with the stress corrected for the finite cutoff."}, "values": {"volume_Å3_per_atom": 32.09, "density_g_per_cm3": 3.45, "formation_energy_eV_per_atom": -2.094, "band_gap_eV": 4.52, "least_direct_gap_eV": 4.52, "magnetic_order": "none"}, "structure": {"cell": {"a": 6.5, "b": 6.9, "c": 4.293}, "sites": [["Ca", "2a", 0, 0, 0], ["Br", "4g", 0.2549, 0.3442, 0]], "relaxed_in": "optB86b-vdW", "starting_structure": "a measured one from the Crystallography Open Database", "before_relaxation": {"space_group": "Pnnm", "cell": {"a": 6.584, "b": 6.871, "c": 4.342}, "sites": [["Ca", "2a", 0, 0, 0], ["Br", "4g", 0.275, 0.325, 0]]}}, "measured": ["Measured at an unlisted temperature: a = 6.584 Å, b = 6.871 Å and c = 4.342 Å (Brackett et al., Journal of Inorganic and Nuclear Chemistry 25, 1295, 1963; COD 4031227). The relaxed volume is 2.0% smaller. In the measured cell, the relaxed fractional coordinates put every atom within 0.19 Å of its measured place."], "notes_on_the_results": {"notes": ["Relaxed CaBr₂: space group Pnnm, 6 atoms in the primitive cell, 32.09 Å³ per atom, 3.45 g/cm³", "Neighbours: Ca has 6 Br (4 at 2.88 and 2 at 2.90 Å) [CaBr₆ octahedron, angles 84 to 96°]. Br has 3 Ca (2 at 2.88 and 1 at 2.90 Å).", "Formation energy: −2.094 eV per atom, from fcc Ca (space group Fm-3m) and solid Br₂ (space group Cmce).", "Magnetism: no moments survive from a start with parallel spins.", "Band gap (optB86b-vdW): 4.52 eV, direct, at Γ."]}, "run_times": {"this_calculation": ["VASP, optB86b-vdW single point, 2 runs (6 atoms): 33 s (120 k-points) and 45 s (24 k-points, spin-polarised, light settings) on 16 vCPUs.", "The learned potential PET-OMat, finite-difference Hessian to precondition DFT's relaxation (6 atoms): 9 s on 4 vCPUs (AMD EPYC).", "VASP, optB86b-vdW relaxation (6 atoms, 24 k-points, 4 steps): 69 s on 16 vCPUs (AMD EPYC).", "VASP, optB86b-vdW single point with band energies (6 atoms, 48 k-points, bands at 91 k-points): 68 s on 16 vCPUs (AMD EPYC).", "Together these used 58 vCPU-minutes."]}}